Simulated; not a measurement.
{"formula": "Pr2O2(CN2)", "space_group": "P-3m1", "property": "phonon spectrum", "method": {"name": "harmonic phonons by finite displacements in r²SCAN", "program": "Our DFT code for the forces and phonopy 4.13 for the interpolation, with our own scripts for the force constants and sums", "known_error": "In our tests of r²SCAN on insulators without moments, the highest optical frequency at Γ, without any longitudinal shift, was typically 1.3% from the measured one (91 crystals) and the entropy at 298 K 1.2% (62), with nine in ten within about 6 and 4%, but one soft polar mode was 30% too low."}, "notes": ["The force constants are from frozen waves at 8 distinct wavevectors, on a superlattice that is at least 13 Å across.", "The LO–TO splitting is from Born charges and ε∞ found by perturbation theory in our DFT code with r²SCAN.", "The optical frequencies at Γ are without the shift of the longitudinal modes.", "The sums over the modes are given whether or not the crystal survives to each temperature, and leave out anharmonicity and thermal expansion.", "The sums also lack the part of the 4f electrons that are held in the core.", "An instability between the calculated wavevectors could be missed, as could a weak one to a uniform strain.", "The Debye temperature is that of a Debye spectrum with the same mean frequency, and can lie far from the usual one, which rests on the sound waves.", "The dispersion's lines are in the reciprocal axes of the conventional cell, and run from Γ up to the wave that doubles the primitive cell. A point with * is interpolated, which is least sure for the lowest branches, and can make a real mode imaginary. At ζ = 0 the longitudinal modes have their shift for that direction.", "Our tests of these vibrations against measurement had no crystal with a partly filled 4f shell in the core.", "The remaining notes are on the crystal's structure and ground state.", "Pr is calculated as trivalent, with its 4f electrons held in the core, so their moment and levels are left out. Its PAW file is pslibrary's, regenerated with an added f projector that was set by agreement with VASP.", "Pr's filled 4f level can really lie above the anions' bands, and narrow the gap greatly.", "The gap in r²SCAN is usually too narrow, unless a real 4f level lies inside it."], "values": {"has_imaginary_modes": false, "highest_frequency_cm-1": 2199, "optical_frequencies_at_gamma_cm-1": [93, 93, 190, 190, 203, 208, 208, 237, 380, 380, 429, 433, 433, 433, 652, 652, 1314, 2101], "highest_longitudinal_frequency_at_gamma_cm-1": 2199, "frequencies_at_zone_boundary_cm-1": {"A": [15, 15, 91, 91, 99, 151, 189, 189, 209, 209, 306, 381, 381, 429, 432, 432, 539, 652, 652, 1314, 2199], "L": [94, 99, 131, 133, 189, 193, 208, 209, 220, 221, 243, 338, 346, 373, 432, 496, 525, 654, 663, 1312, 2037], "M": [95, 114, 130, 130, 183, 195, 201, 211, 220, 225, 237, 339, 350, 368, 432, 490, 531, 654, 663, 1312, 2035]}, "dispersion_cm-1": {"(ζ, 0, 0)": {"ζ = 0": [0, 0, 0, 93, 93, 190, 203, 208, 208, 237, 240, 380, 429, 433, 433, 433, 521, 652, 660, 1314, 2101], "ζ = 1/8*": [21, 35, 68, 99, 115, 191, 196, 210, 211, 235, 236, 377, 397, 419, 432, 465, 522, 653, 660, 1314, 2090], "ζ = 1/4*": [59, 66, 114, 126, 155, 182, 192, 215, 217, 225, 231, 365, 368, 400, 432, 486, 524, 654, 661, 1313, 2064], "ζ = 3/8*": [87, 93, 126, 143, 180, 189, 194, 213, 218, 222, 233, 348, 353, 379, 432, 490, 529, 654, 663, 1313, 2043], "ζ = 1/2": [95, 114, 130, 130, 183, 195, 201, 211, 220, 225, 237, 339, 350, 368, 432, 490, 531, 654, 663, 1312, 2035]}, "(ζ, ζ, 0)": {"ζ = 0": [0, 0, 0, 93, 93, 190, 203, 208, 208, 237, 240, 380, 429, 433, 433, 433, 521, 652, 660, 1314, 2101], "ζ = 1/6": [69, 81, 122, 138, 163, 178, 194, 217, 218, 220, 230, 353, 362, 392, 434, 500, 518, 654, 661, 1313, 2056], "ζ = 1/4*": [100, 117, 129, 161, 186, 187, 196, 203, 219, 222, 233, 335, 344, 367, 441, 510, 513, 656, 662, 1312, 2035], "ζ = 1/3": [117, 117, 135, 180, 190, 190, 194, 194, 223, 229, 229, 332, 346, 346, 450, 508, 508, 659, 659, 1312, 2029], "ζ = 1/2": [95, 114, 130, 130, 183, 195, 201, 211, 220, 225, 237, 339, 350, 368, 432, 490, 531, 654, 663, 1312, 2035]}, "(0, 0, ζ)": {"ζ = 0": [0, 0, 0, 93, 93, 190, 190, 203, 208, 208, 292, 380, 380, 429, 433, 433, 539, 652, 652, 1314, 2199], "ζ = 1/8*": [6, 6, 30, 93, 93, 190, 190, 197, 208, 208, 294, 380, 380, 429, 433, 433, 539, 652, 652, 1314, 2199], "ζ = 1/4*": [10, 10, 60, 92, 92, 181, 190, 190, 209, 209, 300, 380, 380, 429, 432, 432, 539, 652, 652, 1314, 2199], "ζ = 3/8*": [13, 13, 86, 91, 91, 162, 189, 189, 209, 209, 305, 381, 381, 429, 432, 432, 539, 652, 652, 1314, 2199], "ζ = 1/2": [15, 15, 91, 91, 99, 151, 189, 189, 209, 209, 306, 381, 381, 429, 432, 432, 539, 652, 652, 1314, 2199]}}, "density_of_states": {"bin_width_cm-1": 200, "percent_of_modes": [33, 33, 15, 10, 0, 0, 5, 0, 0, 0, 5]}, "mean_frequency_cm-1": 433, "mean_frequency_by_element_cm-1": {"Pr": 148, "C": 844, "O": 405, "N": 541}, "debye_temperature_of_the_mean_frequency_K": 830, "widest_gap_cm-1": 715, "branch_groups": [{"branches": 11, "range_cm-1": [0, 306], "kinetic_energy_percent": {"Pr": 53, "N": 35}}, {"branches": 6, "range_cm-1": [331, 539], "kinetic_energy_percent": {"O": 92}}, {"branches": 2, "range_cm-1": [652, 663], "kinetic_energy_percent": {"C": 66, "N": 34}}, {"branches": 1, "range_cm-1": [1312, 1314], "kinetic_energy_percent": {"N": 100}}, {"branches": 1, "range_cm-1": [2029, 2199], "kinetic_energy_percent": {"C": 71, "N": 29}}], "zero_point_energy_meV_per_atom": 80.5, "vibrational_free_energy_meV_per_atom": {"50 K": 80, "100 K": 79, "200 K": 68, "298 K": 51, "600 K": -39, "1000 K": -210}, "vibrational_entropy_J_per_K_mol_atoms": {"50 K": 1.4, "100 K": 5.5, "200 K": 13.9, "298 K": 20.7, "600 K": 35.1, "1000 K": 46.8}, "isochoric_heat_capacity_J_per_K_mol_atoms": {"50 K": 3.2, "100 K": 8.8, "200 K": 15.4, "298 K": 18.6, "600 K": 22.1, "1000 K": 23.6}, "isochoric_specific_heat_at_298_K_J_per_g_K": 0.367, "mean_on_site_force_constant_N_per_m": {"Pr": 223, "C": 852, "O": 164, "N": 476}, "rms_displacement_along_one_axis_at_298_K_Å": {"Pr": 0.074, "C": 0.09, "O": 0.085, "N": 0.107}, "rms_displacement_along_one_axis_at_0_K_Å": {"Pr": 0.032, "C": 0.059, "O": 0.055, "N": 0.066}, "rms_displacement_by_axis_at_298_K_Å": {"Pr": {"c": 0.076, "perpendicular to c": 0.073}, "C": {"c": 0.082, "perpendicular to c": 0.093}, "O": {"c": 0.089, "perpendicular to c": 0.084}, "N": {"c": 0.083, "perpendicular to c": 0.117}}}, "structure": {"cell": {"a": 3.949, "c": 8.386}, "sites": [["Pr", "2d", "1/3", "2/3", 0.3184], ["C", "1a", 0, 0, 0], ["O", "2d", "1/3", "2/3", 0.6037], ["N", "2c", 0, 0, 0.1465]], "relaxed_in": "r²SCAN", "starting_structure": "a calculated one from the Materials Project"}, "ground_state": {"method": "r²SCAN", "program": "our DFT code", "energy_above_hull_meV_per_atom": 0, "magnetic_order_without_4f_moments": "none"}, "notes_on_the_results": {"notes": ["The zone's boundary is listed only where a wave doubles the cell. The softest mode there has 82% of its kinetic energy on Pr, and moves the atoms mostly perpendicular to c."]}, "run_times": {"this_property": ["Our DFT code, r²SCAN single point, 29 runs: from 8 s (7 atoms, 144 k-points) to 28 s (14 atoms, 72 k-points) on 4 vCPUs, summing to 10 min.", "Our DFT code, r²SCAN single point, 21 runs: from 10 s (21 atoms, 48 k-points) to 24 s (42 atoms, 24 k-points) on 16 vCPUs (AMD EPYC), summing to 6.4 min.", "Our DFT code, r²SCAN DFPT permittivity and Born charges with their ground state (7 atoms, 108 k-points, 144-point k-mesh for the field's response in a reduced basis, 400-point k-mesh for the sum of the electric susceptibility): 96 s on 4 vCPUs (Intel Xeon).", "phonopy, phonon spectrum and thermal properties from given force constants (7 atoms): 2 s on 4 vCPUs (AMD EPYC).", "phonopy, phonon density of states from given force constants (7 atoms): 2 s on 4 vCPUs (AMD EPYC).", "phonopy, phonon dispersion from given force constants (7 atoms): 2 s on 4 vCPUs (AMD EPYC).", "Together these used 2.5 vCPU-hours."]}}